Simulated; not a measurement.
{"property": "formation energy and charge levels of a defect in a 2D semiconductor or insulator", "host": "monolayer BiOCl (matlockite type)", "formula": "BiOCl", "defect": "Te on a site of Cl", "symbol": "Te_Cl", "series": ["Atoms on a site of Cl, in monolayer BiOCl, with what is put in changing", "Monolayers with Te on the site of an anion, with the host changing"], "method": "Plane-wave PAW DFT in our DFT code, on a free-standing monolayer that repeats only in its plane, with no symmetry and no vibrations. r²SCAN+rVV10 made 73 rough relaxations in a cell of 54 sites at one k-point, from different sites, remade bonds, random moves and net spins, and from the lowest neutral shapes among 120 relaxations in a learned potential. The search had no starts from the learned potential PET-MAD. In 3,051 other cases its starts gave a neutral form over 0.1 eV (4% of a typical gap) below the other first starts' in 1.0%, and such a form of another defect in 2.4%. That test covered only neutral states. r²SCAN+rVV10 relaxed the lowest few at each charge in the main cell of 150 sites at Γ, and HSE06, which has no dispersion here, relaxed the lowest few of those, and each charge's shape at the next. r²SCAN+rVV10 also tried HSE06's lowest. rev-vdW-DF2 relaxed only r²SCAN+rVV10's lowest, or failing that HSE06's. Each of these three functionals has its own lattice, which is held. Forces were brought under 0.025 eV/Å. The charges from −2 to +2 were tried. The screened hybrid is a single point on HSE06's structure. It is r²SCAN with a share of exact exchange that follows the sheet's calculated screening, from 16% at short range to 100% at long range. Spin–orbit coupling is only in the values that name it, which are single points with any moment along the normal. Each listed charge's lowest state in the main cell was tested by our DFT code's search for lower electronic states. A charged cell is corrected to a lone defect by our own form of the dielectric-slab correction (after Komsa and others, Phys. Rev. X 4, 031044), with r²SCAN+rVV10's static polarisabilities and the far atoms' potentials.", "lab_check_and_known_error": "This kind missed its lab check for levels, sites and ionisation energies, and passed it for the type of doping. The levels were measured by tunnelling in Mo and W dichalcogenides on substrates, while these sheets are free, and are themselves uncertain by 0.1 to 0.35 eV. With spin–orbit shifts added, HSE06's one-electron levels missed 21 measured depths by 0.30 eV on average (14% of the gap, against a mark of 10%), mostly by being shallower, and ordered 87% of clearly different pairs rightly. Its charge transition levels missed 12 by 0.29 eV (15%), the screened hybrid's by 0.27 (14%), and both ordered only 55% rightly. HSE06 had the measured type of doping in 24 of 26 cases, and the site, shape or spin in 10 of 14, some of them measured on thicker crystals, and two hosts' ionisation energies missed by 3% on average. Before doubtful measurements were set aside those were 25 of 29, 10 of 15 and, for three hosts, 6%. No formation energy was checked against a measurement. In r²SCAN+rVV10, and mostly in Mo and W dichalcogenides, a cell about twice as large moved formation energies and levels by 0.02 eV on average (under 1% of the mean energy or gap), though a shallow carrier's can move by 0.2. In that functional VASP repeated 49 formation energies to 0.02 eV on average (0.7% of their mean size), and 99 levels to under 0.01 eV (0.3% of the gap). In 59 cases from across this kind, a search with three times the starts found an HSE06 state that was over 0.1 eV lower (4% of a typical gap) at 10 of 195 charges, by up to 0.85 eV, though at none in a Mo or W dichalcogenide.", "definitions": "A defect counts as named while its guests stay near their sites and no other atom leaves its own by most of a bond. Other defects of the same atoms, such as swaps, weren't searched in full. Charge transition levels are thermodynamic, between the lowest shapes and spins found at each charge, and include the weakly screened energy of charging a sheet in vacuum. Of the band gaps, only the screened hybrid's and G₀W₀'s have that energy too, so a level just beyond another method's edge (a negative depth) can be inside a free sheet's gap. The screened hybrid's depths can be a few tenths of an eV too large, as its gap is mostly wider than G₀W₀'s and lacks spin–orbit coupling. A substrate or a dielectric would narrow the gap, and make donors and acceptors shallower. A carrier spreads over the cell if its mean weight on the outer half of the atoms is over 60% of that on all. A charge that is only such a carrier isn't counted, and a method that doesn't hold a charge has no value for its levels. A defect that is positive at mid-gap acts as a donor, and one that is negative as an acceptor, while a neutral one may still be a deep trap. There two charges are given where a level lies within 0.1 eV, and a neutral defect's spread carrier counts as given up. The screening length is 2π times the in-plane polarisability. One-electron levels are Kohn–Sham eigenvalues above that method's valence band, aligned by the far atoms with no charge correction. They're among the ten bands on either side of the last filled one, less those that spread over the cell. Without spin or spin–orbit coupling each holds two electrons. HSE06's solid reservoirs have r²SCAN+rVV10's cells, which are scaled to its own minimum unless they hold layers, chains or molecules. In a limit that is rich in one of the host's elements, the monolayer sets the other's, and no further compound is considered. A method in which the monolayer is unstable against its elements has no such limits. Heights count from the bent sheet, and nearest atoms are in Å from the defect's middle, with z along the normal. Moments are Hirshfeld's. A small v is a vacancy.", "notes": ["At the charge +2 the atoms ended in HSE06 as another defect than when neutral, or didn't settle, so the levels and the stable charges leave it out.", "At the charge +1 the atoms ended in HSE06 as another defect than when neutral, or didn't settle, so the levels and the stable charges leave it out.", "At the charge -2, r²SCAN+rVV10 didn't hold a further electron at the defect."], "host_values": {"lattice_constants_Å": {"HSE06": [3.855], "r²SCAN+rVV10": [3.851], "rev-vdW-DF2": [3.877]}, "bonds_in_HSE06_Å": {"Bi–O": [2.3], "Bi–Cl": [3.06]}, "band_gap_eV": {"HSE06": 3.77, "screened hybrid": 4.93, "r²SCAN+rVV10": 3.2, "rev-vdW-DF2": 2.75, "r²SCAN+rVV10 with spin–orbit coupling": 2.85, "G₀W₀ from r²SCAN, on HSE06's structure": 4.82}, "valence_band_from_the_vacuum_eV": {"HSE06": -8.18, "screened hybrid": -8.81, "r²SCAN+rVV10": -7.71, "rev-vdW-DF2": -7.66, "r²SCAN+rVV10 with spin–orbit coupling": -7.74}, "static_screening_length_in_r²SCAN+rVV10_Å": 226.0, "carriers_trapped_by_the_perfect_sheet": {"about": "In the same cells and methods, the sheet with no defect was searched for a pair of holes or of electrons that traps itself, from joined atoms and broken bonds, and in HSE06 for a single carrier, from a few distortions. A positive depth means that they are lower trapped than in the band, and a negative one that the state is metastable. No barrier to trapping was calculated, and none of this was checked against a measurement.", "states": [{"carriers": "two electrons", "structure_in_HSE06": "Of the host's atoms, these have drawn together: Bi–Bi from 3.86 to 3.00 Å. Of the host's atoms, these have drawn apart: Bi–O from 2.30 to 2.90 Å and Bi–O from 2.30 to 2.91 Å.", "transition": "(0/-2)", "below_the_conduction_band_eV": {"HSE06": -0.48, "screened hybrid": 0.02, "r²SCAN+rVV10": -0.71}}, {"carriers": "a hole", "structure_in_HSE06": "No bond is made or broken. The largest moment is 0.16 μB, on Bi.", "transition": "(+1/0)", "above_the_valence_band_eV": {"HSE06": -0.05, "screened hybrid": 0.51}}, {"carriers": "two holes", "structure_in_HSE06": "One O lies 1.30 Å sideways from a site of O, with 1 O at 1.45 Å and 2 Bi at 2.29 Å. From it, that site's other neighbours are 3 O at 3.00 (×2) and 3.87 Å and 2 Bi at 3.45 Å.", "transition": "(+2/0)", "above_the_valence_band_eV": {"HSE06": 0.07, "screened hybrid": 0.5, "r²SCAN+rVV10": -0.53}}]}, "formation_energy_eV_per_formula_unit": {"HSE06": -3.67, "r²SCAN+rVV10": -4.31, "rev-vdW-DF2": -4.11}}, "formation_energy_when_neutral_eV": {"from solid Te (P3_121) and Cl₂ gas": {"HSE06": 2.86, "r²SCAN+rVV10": 3.15, "rev-vdW-DF2": 3.08}}, "charge_with_the_Fermi_level_at_mid_gap": {"r²SCAN+rVV10": "-1", "rev-vdW-DF2": "-1"}, "charges_stable_within_the_gap": {"HSE06": [0, -1], "screened hybrid": [0, -1]}, "charge_transition_levels": [{"transition": "(0/-1)", "from_the_vacuum_eV": {"HSE06": -6.45, "screened hybrid": -6.44, "r²SCAN+rVV10": -6.36, "rev-vdW-DF2": -6.5, "r²SCAN+rVV10 with spin–orbit coupling": -6.45}, "above_the_valence_band_eV": {"HSE06": 1.73, "screened hybrid": 2.37, "r²SCAN+rVV10": 1.35, "rev-vdW-DF2": 1.16, "r²SCAN+rVV10 with spin–orbit coupling": 1.29}, "below_the_conduction_band_eV": {"HSE06": 2.04, "screened hybrid": 2.56, "r²SCAN+rVV10": 1.85, "rev-vdW-DF2": 1.59, "r²SCAN+rVV10 with spin–orbit coupling": 1.56}}], "agreement_of_the_methods": "HSE06, r²SCAN+rVV10 and rev-vdW-DF2 agree on the sign of the formation energy from the elements, and span 0.29 eV, or 9% of the largest. r²SCAN+rVV10 and rev-vdW-DF2 agree on its charge at mid-gap. From the vacuum, the 4 functionals' (0/-1) levels span 0.14 eV, or 4% of HSE06's gap.", "states": [{"charge": 0, "method": "HSE06", "net_spin_μB": 1, "structure": "One Te lies 0.63 Å outwards from a site of Cl, with 4 Bi at 3.31 (×2) and 3.46 (×2) Å. From it, that site's other neighbours are 4 O at 3.80 Å.", "largest_moments_μB": ["Te 0.79", "Bi 0.05", "Bi 0.05"], "Bader_charges_e": ["Te -0.39"], "one_electron_levels_in_the_gap_eV": {"HSE06": ["0.27: up, filled, 56% on Te, 17% on O, 14% on Bi, 14% on Cl", "0.60: up, filled, 69% on Te, 13% on O, 12% on Bi, 6% on Cl", "0.79: up, filled, 63% on Te, 15% on Bi, 13% on O, 10% on Cl", "0.85: down, filled, 70% on Te, 13% on O, 12% on Bi, 5% on Cl", "1.02: down, filled, 63% on Te, 16% on Bi, 12% on O, 9% on Cl", "2.25: down, empty, 68% on Te, 14% on Bi, 10% on O, 8% on Cl"], "r²SCAN+rVV10 with spin–orbit coupling": ["0.09: filled", "0.37: filled", "0.63: filled", "0.85: filled", "0.93: filled", "1.53: empty"]}, "nearest_atoms": ["Te 0.00 0.00 3.30", "Bi 1.87 -1.88 1.33", "Bi -1.88 1.88 1.33", "Bi -1.96 -1.96 1.23", "Bi 1.95 1.96 1.23", "O 0.00 1.92 0.02", "O 0.00 -1.93 0.02", "O 1.92 0.00 0.02", "O -1.93 -0.01 0.02", "Cl -0.02 3.85 2.67", "Cl 0.01 -3.86 2.67", "Cl 3.86 -0.02 2.67", "Cl -3.87 0.00 2.67", "Bi 0.00 0.00 -1.25"]}, {"charge": -1, "method": "HSE06", "net_spin_μB": 0, "structure": "One Te lies 0.42 Å outwards from a site of Cl, with 4 Bi at 3.15 (×3) and 3.18 Å. From it, that site's other neighbours are 4 O at 3.62 Å.", "Bader_charges_e": ["Te -0.73"], "one_electron_levels_in_the_gap_eV": {"HSE06": ["0.85: filled, 66% on Te, 15% on O, 14% on Bi, 5% on Cl", "0.97 (×2): filled, 55% on Te, 20% on Bi, 16% on O, 10% on Cl"], "r²SCAN+rVV10 with spin–orbit coupling": ["0.40 (×2): filled", "0.86 (×2): filled", "0.92 (×2): filled"]}, "charge_correction_eV": 0.53, "nearest_atoms": ["Te 0.00 0.00 3.11", "Bi -1.85 1.86 1.38", "Bi -1.86 -1.86 1.37", "Bi 1.87 -1.86 1.37", "Bi 1.88 1.87 1.37", "O -1.93 0.00 0.06", "O 0.00 -1.93 0.06", "O 0.00 1.93 0.06", "O 1.94 0.00 0.06", "Cl 0.00 3.87 2.69", "Cl 0.00 -3.87 2.69", "Cl 3.87 0.00 2.69", "Cl -3.87 0.00 2.69", "Bi 0.00 0.00 -1.22"]}], "run_times": ["r²SCAN+rVV10 single point in our DFT code (54 atoms): 20 s on 4 vCPUs (AMD EPYC).", "r²SCAN+rVV10 rough relaxations of the search, up to eight in turn, in our DFT code, 18 runs (54 atoms): 87 to 5,014 s each on 4 vCPUs (AMD EPYC 9755).", "relaxations with a learned potential, and not DFT (54 atoms): 10 s on one shared H100.", "r²SCAN+rVV10 single point in our DFT code, 6 runs (150 atoms): 66 to 743 s each on 16 vCPUs (AMD EPYC, AMD EPYC 9755).", "r²SCAN+rVV10 relaxation in our DFT code, 10 runs (150 atoms): 199 to 796 s each on 16 vCPUs (AMD EPYC 9755, Intel Xeon 6975P-C).", "HSE06 single point in our DFT code (150 atoms): 15 s on one H200.", "HSE06 relaxation in our DFT code, 13 runs (150 atoms): 16 to 65 s each on one H100.", "HSE06 search for a lower electronic state in our DFT code, 4 runs (150 atoms): 52 to 69 s each on one H100.", "r²SCAN+rVV10 search for a lower electronic state in our DFT code, 4 runs (150 atoms): 359 to 855 s each on 16 vCPUs (AMD EPYC 9755).", "screened hybrid single point in our DFT code (150 atoms): 45 s on one H200.", "screened hybrid single point with a search for a lower electronic state in our DFT code, 4 runs (150 atoms): 58 to 196 s each on one H100.", "rev-vdW-DF2 single point in our DFT code (150 atoms): 45 s on 16 vCPUs (AMD EPYC).", "rev-vdW-DF2 relaxation with a search for a lower electronic state in our DFT code, 4 runs (150 atoms): 126 to 510 s each on 16 vCPUs (AMD EPYC 9755, Intel Xeon 6975P-C).", "r²SCAN+rVV10 spin–orbit single point in our DFT code (150 atoms): 15 s on one H200.", "r²SCAN+rVV10 spin–orbit single point with a search for a lower electronic state in our DFT code, 4 runs (150 atoms): 15 to 55 s each on one H100."]}